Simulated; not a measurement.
{"formula": "Co2MnGa", "space_group": "Fm-3m", "property": "surface energy and work function", "of": {"face": "(1 1 0)", "termination": "Co2MnGa, with Co2MnGa at 2.01 Å beneath it as cut"}, "method": {"name": "r²SCAN on a slab", "program": "dft", "known_error": "In our r²SCAN tests on four faces of Fe and Ni, work functions were 0.25 to 1.0 eV too low, and Fe's mean surface energy matched measurement; other magnets' are untested."}, "notes": ["The slab was started in the crystal's magnetic order, and no other was tried at the face.", "The surface stress is rough: in our test on one face of a metal, it went from 0.8 to 1.9 N/m with the mesh and the thickness.", "The moments are sizes, for each element's outermost atoms, however deep those lie. Each is within a sphere whose radius is about 0.4 of its atom's shortest bond, so a change in that bond at the face changes the value by that alone.", "The cut breaks 17.6 Co–Co (2.84 Å), 17.6 Co–Ga (2.46 Å), 17.6 Co–Mn (2.46 Å) and 17.6 Mn–Ga (2.84 Å) bonds per nm², for the two new faces together.", "The slab is bare and stoichiometric. A learned potential (PET-OMat) chose its cut and starting positions, from which r²SCAN relaxed it. A reconstruction may have been missed, and no other thickness was tried.", "The remaining notes are on the crystal's structure and ground state.", "r²SCAN can give a metal moments that are too large, or that the real one lacks, and can choose the wrong order."], "values": {"surface_energy_J_per_m2": 2.07, "work_function_eV": 4.71, "tensile_surface_stress_averaged_over_directions_N_per_m": 0.4, "outer_atoms_move_out_from_slab_middle_A": {"Co": 0.06, "Mn": -0.04, "Ga": -0.03}, "moment_within_spheres_of_topmost_atoms_μB": {"Mn": 3.45, "Co": 1.56}, "their_moment_within_spheres_in_the_crystal_μB": {"Mn": 2.95, "Co": 0.89}}, "structure": {"cell": {"a": 5.677}, "sites": [["Co", "8c", 0.25, 0.25, 0.25], ["Mn", "4a", 0, 0, 0], ["Ga", "4b", 0.5, 0.5, 0.5]], "relaxed_in": "r²SCAN", "starting_structure": "a calculated one from the Materials Project", "slab": {"atoms": 24, "thickness_A": 12.0, "surface_cell": {"a": 4.01, "b": 5.68, "gamma": 90.0}}}, "ground_state": {"method": "r²SCAN", "program": "dft", "energy_above_hull_meV_per_atom": 0, "magnetic_order": "ferromagnetic"}, "run_times": {"this_property": ["The learned potential PET-OMat, first guess at the structure, which DFT may not use (4 atoms): 9 s on 4 vCPUs (Intel Xeon).", "The learned potential PET-OMat, screening and relaxations of candidate slabs, 3 runs (at most 96 atoms): from 20 s (1 face) to 51 s (7 faces) on 16 vCPUs (AMD EPYC), summing to 92 s.", "r²SCAN relaxation in a fixed cell, 5 runs (spin-polarised, cell with vacuum): from 1.8 min (16 atoms, 81 k-points, 4 steps) to 20 min (32 atoms, 54 k-points, 4 steps) on 16 vCPUs (AMD EPYC), summing to 46 min.", "r²SCAN single point, 6 runs (spin-polarised): from 1.8 min (16 atoms, 196 k-points, cell with vacuum) to 9.6 min (32 atoms, 112 k-points, cell with vacuum) on 16 vCPUs (AMD EPYC), summing to 26 min.", "r²SCAN single point, 3 runs (4 atoms, spin-polarised): from 2.5 min (3,920 k-points) to 5.0 min (4,620 k-points) on 4 vCPUs (AMD EPYC), summing to 10 min.", "Together these used 20 vCPU-hours.", "These runs were for 5 cuts of its faces together."]}}